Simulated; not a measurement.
{"formula": "La12Fe6Ge", "space_group": "Im-3", "property": "orbital make-up of the electronic states", "method": {"name": "r²SCAN, with Löwdin's projections of the states", "program": "our DFT code", "known_error": "In our tests on 61 crystals, our DFT code and VASP agreed within 0.05 eV on a centre and 1 point on a share nine times in ten, but another choice of orbitals often changes a share by 10 to 60% of itself, and typically moves a centre by 0.1 eV, or by 0.3 for an early metal's d and 0.7 for a metal's p."}, "notes": ["Our DFT code projects the states on free atoms' orbitals, made orthogonal by Löwdin's method, and our own script averages over energy, so counts and shares are approximate.", "A shell's centre is the mean energy of the middle 80% of its filled states, over all its element's atoms, and its marks are the means around their 10% and 90% points. Its count includes its share of the bonds, so a formally empty shell has one too.", "Energies are from the Fermi level, and states are counted down to −12 eV, or −17 for La 5d, Ge 4s and Ge 4p. A shell may have gaps between its marks, so its centre is a mean and needn't be a level. Weight in a distant band can pull a mark far out, and the centre too.", "Densities of states are of both spins, and are converged to about 5%, except beside narrow peaks and in dips. Those at the Fermi level are averaged over about 0.1 eV, so beside a steep edge they take in its tail.", "The rest of the states lies in shells that aren't named, such as most elements' outer s, or in no orbital, as between the atoms. Most metals' empty p shells aren't projected on, so their neighbours' counts and shares take in part of that weight.", "The d shell of La is wide enough to take in part of the neighbours' states, so its weight in the filled states and at the Fermi level can be too high.", "The f shell of La is empty in the free atom, so its count is mixed in from other states, and its weight in the filled states and at the Fermi level depends much on the projection.", "The remaining notes are on the crystal's structure and ground state.", "r²SCAN puts the magnetic metals Cr, Fe and Co too low in energy beside many of their compounds, so one that has been made can seem unstable, most of all where that element is among its competing phases.", "A non-collinear magnetic order, of which none was calculated, may be lower.", "r²SCAN can give a metal moments that are too large, or that the real one lacks, and can choose the wrong order."], "caution": "The crystal's structure or ground state is in some doubt; see the notes after the results.", "values": {"filled_shells": {"La 5d": {"electrons_per_atom": 2.3, "centre_eV": -1.46, "lower_mark_eV": -3.1, "upper_mark_eV": -0.3}, "La 4f": {"electrons_per_atom": 0.1, "centre_eV": -1.12, "lower_mark_eV": -2.7, "upper_mark_eV": -0.2}, "Fe 3d": {"electrons_per_atom": 6.8, "centre_eV": -2.25, "lower_mark_eV": -3.6, "upper_mark_eV": -0.7}, "Ge 4s": {"electrons_per_atom": 1.5, "centre_eV": -7.94, "lower_mark_eV": -8.0, "upper_mark_eV": -7.2}, "Ge 4p": {"electrons_per_atom": 3.0, "centre_eV": -1.77, "lower_mark_eV": -2.6, "upper_mark_eV": -0.9}}, "states_at_the_fermi_level_per_eV_per_atom": 1.0, "mean_states_per_eV_per_atom_in_ranges_from_the_fermi_level": {"−1.5 to 0 eV": 1.16, "−0.3 to 0 eV": 0.87, "0 to 0.3 eV": 0.96, "0 to 1.5 eV": 1.51}, "shares_at_the_fermi_level_percent": {"La 5d": 58, "Fe 3d": 21, "La 4f": 7, "Ge 4p": 1, "the rest": 13}, "states_at_the_fermi_level_per_eV_per_atom_of_its_element": {"La 5d": 0.92, "La 4f": 0.1, "Fe 3d": 0.66, "Ge 4s": 0.052, "Ge 4p": 0.27}}, "structure": {"cell": {"a": 10.233}, "sites": [["La", "24g", 0, 0.1936, 0.2962], ["Fe", "12e", 0.1084, 0, 0.5], ["Ge", "2a", 0, 0, 0]], "relaxed_in": "r²SCAN", "starting_structure": "a guess, made by putting other elements into a known structure and scaling its cell"}, "ground_state": {"method": "r²SCAN", "program": "our DFT code", "energy_above_hull_meV_per_atom": 191, "magnetic_order": "antiferromagnetic"}, "notes_on_the_results": {"notes": ["Within 1.5 eV of the Fermi level the density of states, per eV and atom and averaged over about 0.1 eV, is highest (1.95) at the upper end of that range. Within 1.5 eV of the Fermi level it is lowest (0.76) at −0.30 eV.", "The remaining notes are on the crystal's structure and ground state.", "In its magnetic order, a distortion strains the crystal by up to 1.9% and shifts atoms by up to 0.10 Å, which is averaged out in the structure that is given."]}, "run_times": {"this_property": ["Our DFT code, r²SCAN single point with density of states (38 atoms, 4×4×4 k-mesh, 7×7×7 k-mesh for the density of states, spin-polarised): 31 min on 16 vCPUs (Intel Xeon)."]}}